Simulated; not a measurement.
{"material": "Zr₂Ni on α-Ga₂O₃(0001)", "family": "contacts to zinc oxide and gallium oxide", "design": {"semiconductor": "alpha-Ga2O3", "face": "(0001)", "contact": "Zr2Ni"}, "name": "Zr₂Ni on α-Ga₂O₃(0001)", "semiconductor": "alpha-Ga2O3", "semiconductor_face": "(0001)", "contact": "Zr2Ni", "contact_structure": "relaxed from COD 1539772", "contact_space_group": "I4/mcm", "spin": "none, so any magnetic order is left out", "terminating_element": null, "segregated_element": null, "method": "Periodic cells of alternating semiconductor and contact, each with two interfaces and its own orientation of the contact, which takes the strain. The learned potential PET-MAD chose each cell's endings and arrangement. Our DFT code then relaxed all but the semiconductor's middle in r²SCAN (PAW, 480 eV). A barrier joins r²SCAN's Fermi level to the bulk's HSE06 band edges through the electrostatic potential in that middle, with spin–orbit coupling in the valence edge. It and the interface energy are means of the cell's two interfaces. The interface energy is against the bulk semiconductor and the strained contact, whose strain energy is the learned potential's, at the chemical potentials given, which are in the middle of any range that is left free, and against the pure element for any added atoms. That with no reservoir has each cell at the potentials that favour it least, of those that the two crystals allow. A relaxation has settled once its forces are under 0.12 eV/Å and the next step promises under 0.03 eV, or once they are under 0.35 eV/Å and two steps have gained under 0.03 eV.", "check_against_measurements": {"summary": "This method failed its comparison with measurements on such contacts. Against published electron barriers of 28 contacts on ZnO and β-Ga₂O₃, it was 0.57 eV off (root mean square), and 0.28 eV too low on average. The difference between two contacts was 0.75 eV off, which is worse than the 0.25 eV of predicting none, as it makes barriers vary with the metal far more than measured ones do. Compounds and interface energies are unchecked. That comparison came before the search was made to favour stoichiometric faces, and a rerun of most of its cases was still worse than predicting none. The calculated gaps of ZnO and β-Ga₂O₃ are only 2.50 and 4.19 eV, against a measured 3.35 (as quoted in Allen's thesis, University of Canterbury, 2008) and 4.88 (as quoted by Mock et al., Physical Review B 96, 245205, 2017), so hole barriers are probably too low. So these values are this method's, and aren't known to be a real contact's.", "properties": {}}, "notes": ["every interface is clean and at 0 K; the search lets the outer 3 to 4 Å of each crystal mix, which for a reactive metal can take up most or all of the contact, as that may be only 11 Å thick", "the search is short and can miss the lowest arrangement, and the barriers have no image lowering or band bending", "the k-mesh is shifted to leave out the zone's centre, so states at a band's very edge aren't sampled; a negative barrier means that the Fermi level lies in the band, and its size is rough", "VASP supplied the band edges' small steps from the k-mesh to the true extrema, and the spin–orbit shift", "in choosing the cells, any more or less O than a stoichiometric face has was priced at whichever end of the semiconductor's range of chemical potentials favours it least"], "caution": "Some of these results are doubtful; see the notes after them.", "electron_barrier_eV": 0.19, "hole_barrier_eV": 4.43, "hse06_band_gap_eV": 4.62, "interface_energy_J_per_m2": -4.66, "interface_energy_with_no_reservoir_J_per_m2": -1.89, "values_are": "means over the cells", "cells_without_a_result": 0, "barrier_standard_error_eV": 0.36, "barrier_standard_error_is": "from the difference between a cell's two interfaces", "chemical_potentials_against_the_elements_eV": {"Ga": -2.59, "O": -1.72, "Zr": -0.23, "Ni": -0.47}, "cells": [{"contact_face": "(110)", "contact_strains_percent": [-5.0, -5.7], "area_angstrom2": 43.0, "formula": "Ga34Ni8O60Zr22", "electron_barrier_eV": 0.42, "hole_barrier_eV": 4.21, "interface_energy_J_per_m2": -4.91, "rough_electron_barriers_at_the_semiconductors_upper_and_lower_faces_from_the_field_in_its_middle_eV": [1.15, -0.31], "depth_of_the_deepest_atom_whose_bonding_differs_from_the_bulks_angstrom": 3.8, "k_mesh": [6, 4, 1], "largest_force_eV_per_angstrom": 0.161, "relaxation_settled": true, "thickest_mixed_layer_angstrom": 1.9, "contact_atoms": 30, "contact_atoms_over_3.6_angstrom_from_the_semiconductors": 11, "structure_from_the_learned_potential": {"lattice_angstrom": [[4.984, 0.0, 0.0], [0.0, 8.633, 0.0], [2.01, 0.413, 35.23]], "species": ["Ni", "Ni", "Ni", "Ni", "Zr", "Zr", "Zr", "Zr", "O", "O", "Zr", "O", "O", "O", "O", "Zr", "Ga", "Ga", "O", "O", "O", "O", "O", "O", "Ga", "Ga", "Ga", "Ga", "O", "O", "O", "O", "O", "O", "Ga", "Ga", "Ga", "Ga", "O", "O", "O", "O", "O", "O", "Ga", "Ga", "Ga", "Ga", "O", "O", "O", "O", "O", "O", "Ga", "Ga", "Ga", "Ga", "O", "O", "O", "O", "O", "O", "Ga", "Ga", "Ga", "Ga", "O", "O", "O", "O", "O", "O", "Ga", "Ga", "Ga", "Ga", "O", "O", "O", "O", "O", "O", "Ga", "Ga", "Ga", "Ga", "O", "O", "O", "O", "O", "O", "Ga", "Ga", "Ga", "O", "O", "Ga", "O", "Zr", "Zr", "Zr", "O", "O", "O", "Zr", "Zr", "Zr", "Zr", "Zr", "Ni", "Ni", "Ni", "Ni", "Zr", "Zr", "Zr", "Zr", "Zr", "Zr", "Zr", "Zr"], "cartesian_positions_angstrom": [[1.132, 1.015, -15.383], [3.556, 5.282, -15.194], [1.114, 5.295, -15.192], [3.569, 0.995, -14.924], [4.859, 7.492, -14.753], [2.278, 3.064, -14.377], [4.892, 4.408, -12.89], [2.263, 6.845, -12.872], [0.524, 8.098, -12.798], [1.608, 3.147, -12.449], [4.209, 0.871, -12.308], [3.58, 5.583, -11.864], [1.111, 5.587, -11.775], [2.933, 8.238, -11.422], [4.157, 2.852, -11.387], [2.416, 4.291, -10.826], [2.623, 7.423, -9.631], [4.841, 2.808, -9.52], [1.663, 3.024, -9.327], [1.785, 5.744, -9.268], [3.983, 4.388, -9.154], [4.31, 7.137, -8.994], [4.021, 1.325, -8.962], [1.684, 0.186, -8.948], [0.051, 8.617, -8.068], [2.421, 4.367, -7.971], [4.89, 5.807, -7.768], [2.535, 1.353, -7.64], [0.818, 4.339, -6.939], [3.194, 2.979, -6.805], [0.766, 7.265, -6.769], [0.791, 1.364, -6.779], [3.23, 5.621, -6.737], [3.48, 8.606, -6.703], [-0.007, 2.88, -5.929], [2.463, 7.187, -5.888], [4.959, -0.01, -5.282], [2.53, 4.317, -5.218], [1.717, 8.505, -4.504], [4.223, 1.584, -4.517], [1.517, 2.886, -4.535], [4.262, 4.182, -4.524], [1.721, 5.866, -4.514], [3.992, 7.175, -4.493], [2.492, 1.439, -3.657], [0.0, 5.755, -3.657], [0.0, 2.878, -3.064], [2.492, 7.194, -3.064], [0.757, 4.445, -2.24], [3.249, 2.75, -2.24], [0.979, 1.439, -2.24], [3.249, 0.128, -2.24], [0.757, 7.066, -2.24], [3.471, 5.755, -2.24], [2.492, 4.316, -1.417], [0.0, 0.0, -1.417], [2.492, 1.439, -0.823], [0.0, 5.755, -0.823], [4.228, 1.311, 0.0], [1.736, 3.006, 0.0], [4.005, 4.316, 0.0], [1.736, 5.627, 0.0], [4.228, 7.322, 0.0], [1.513, 8.633, 0.0], [0.0, 2.878, 0.823], [2.492, 7.194, 0.823], [2.492, 4.316, 1.417], [4.984, 8.633, 1.417], [3.249, 5.884, 2.24], [0.757, 4.188, 2.24], [3.471, 2.878, 2.24], [0.757, 1.567, 2.24], [3.249, 8.505, 2.24], [0.979, 7.194, 2.24], [0.0, 5.755, 3.064], [2.492, 1.439, 3.064], [0.0, 2.878, 3.657], [2.492, 7.194, 3.657], [1.707, 2.752, 4.525], [4.193, 4.449, 4.506], [1.51, 5.786, 4.535], [4.214, 7.12, 4.516], [1.793, 0.12, 4.529], [4.014, 1.412, 4.512], [2.459, 4.34, 5.508], [5.048, 8.639, 5.23], [-0.042, 5.781, 5.859], [2.496, 1.453, 5.877], [3.169, 2.965, 6.708], [0.706, 1.308, 6.686], [3.292, 5.683, 6.759], [0.902, 4.439, 6.796], [0.684, 7.366, 6.779], [3.31, 0.088, 7.053], [4.916, 2.987, 7.203], [2.406, 7.102, 7.402], [4.884, 0.253, 8.122], [4.751, 2.218, 8.91], [2.415, 7.11, 9.339], [4.58, 7.131, 9.947], [1.44, 3.82, 10.536], [4.46, 3.293, 10.592], [1.724, 0.218, 10.582], [2.027, 5.705, 10.928], [3.007, 1.736, 11.072], [2.863, 7.65, 11.899], [3.327, 4.43, 12.194], [4.354, 0.747, 12.494], [1.81, 2.816, 12.521], [4.468, 6.258, 12.614], [1.854, 7.897, 13.806], [4.287, 3.584, 14.113], [3.059, 1.421, 14.824], [0.679, 5.683, 14.881], [0.606, 1.447, 14.858], [3.067, 5.748, 14.986], [1.842, 3.527, 15.979], [4.353, 7.873, 15.778], [1.841, 0.666, 17.413], [4.346, 4.983, 17.421], [4.338, 2.099, 17.431], [1.852, 6.442, 17.452], [4.367, 7.869, 18.855], [1.821, 3.552, 19.004]]}, "structure_relaxed_in_r2scan": {"lattice_angstrom": [[4.984, 0.0, 0.0], [0.0, 8.633, 0.0], [1.943, 0.373, 35.156]], "species": ["Ni", "Ni", "Ni", "Ni", "Zr", "Zr", "Zr", "Zr", "O", "O", "Zr", "O", "O", "O", "O", "Zr", "Ga", "Ga", "O", "O", "O", "O", "O", "O", "Ga", "Ga", "Ga", "Ga", "O", "O", "O", "O", "O", "O", "Ga", "Ga", "Ga", "Ga", "O", "O", "O", "O", "O", "O", "Ga", "Ga", "Ga", "Ga", "O", "O", "O", "O", "O", "O", "Ga", "Ga", "Ga", "Ga", "O", "O", "O", "O", "O", "O", "Ga", "Ga", "Ga", "Ga", "O", "O", "O", "O", "O", "O", "Ga", "Ga", "Ga", "Ga", "O", "O", "O", "O", "O", "O", "Ga", "Ga", "Ga", "Ga", "O", "O", "O", "O", "O", "O", "Ga", "Ga", "Ga", "O", "O", "Ga", "O", "Zr", "Zr", "Zr", "O", "O", "O", "Zr", "Zr", "Zr", "Zr", "Zr", "Ni", "Ni", "Ni", "Ni", "Zr", "Zr", "Zr", "Zr", "Zr", "Zr", "Zr", "Zr"], "cartesian_positions_angstrom": [[1.059, 0.982, -15.401], [3.525, 5.265, -15.075], [1.085, 5.249, -15.117], [3.524, 0.936, -14.86], [4.864, 7.44, -14.751], [2.23, 3.015, -14.424], [4.882, 4.36, -12.89], [2.272, 6.789, -12.875], [0.511, 8.067, -12.785], [1.648, 3.105, -12.407], [4.206, 0.835, -12.304], [3.576, 5.531, -11.816], [1.103, 5.542, -11.723], [2.927, 8.181, -11.382], [4.173, 2.834, -11.32], [2.393, 4.248, -10.849], [2.598, 7.414, -9.65], [4.849, 2.81, -9.528], [1.672, 3.018, -9.232], [1.738, 5.758, -9.169], [4.019, 4.396, -9.073], [4.268, 7.152, -8.946], [4.03, 1.354, -8.883], [1.679, 0.175, -8.904], [0.039, 8.616, -8.049], [2.444, 4.379, -7.96], [4.94, 5.786, -7.829], [2.524, 1.374, -7.647], [0.867, 4.357, -6.851], [3.193, 2.986, -6.746], [0.76, 7.27, -6.733], [0.797, 1.358, -6.725], [3.262, 5.621, -6.704], [3.475, 8.634, -6.66], [-0.008, 2.888, -5.923], [2.478, 7.185, -5.906], [4.97, -0.009, -5.285], [2.519, 4.323, -5.242], [1.72, 8.501, -4.476], [4.23, 1.58, -4.485], [1.514, 2.897, -4.496], [4.247, 4.18, -4.491], [1.731, 5.871, -4.484], [3.996, 7.185, -4.465], [2.492, 1.439, -3.657], [0.0, 5.755, -3.657], [0.0, 2.878, -3.064], [2.492, 7.194, -3.064], [0.757, 4.445, -2.24], [3.249, 2.75, -2.24], [0.979, 1.439, -2.24], [3.249, 0.128, -2.24], [0.757, 7.066, -2.24], [3.471, 5.755, -2.24], [2.492, 4.316, -1.417], [0.0, 0.0, -1.417], [2.492, 1.439, -0.823], [0.0, 5.755, -0.823], [4.228, 1.311, 0.0], [1.736, 3.006, 0.0], [4.005, 4.316, 0.0], [1.736, 5.627, 0.0], [4.228, 7.322, 0.0], [1.513, 8.633, 0.0], [0.0, 2.878, 0.823], [2.492, 7.194, 0.823], [2.492, 4.316, 1.417], [4.984, 8.633, 1.417], [3.249, 5.884, 2.24], [0.757, 4.188, 2.24], [3.471, 2.878, 2.24], [0.757, 1.567, 2.24], [3.249, 8.505, 2.24], [0.979, 7.194, 2.24], [0.0, 5.755, 3.064], [2.492, 1.439, 3.064], [0.0, 2.878, 3.657], [2.492, 7.194, 3.657], [1.726, 2.761, 4.472], [4.209, 4.462, 4.457], [1.524, 5.769, 4.478], [4.234, 7.127, 4.477], [1.774, 0.126, 4.502], [4.029, 1.402, 4.477], [2.484, 4.354, 5.484], [5.036, 8.638, 5.326], [-0.004, 5.802, 5.846], [2.519, 1.455, 5.857], [3.212, 2.984, 6.621], [0.768, 1.358, 6.671], [3.319, 5.698, 6.7], [0.928, 4.44, 6.743], [0.772, 7.344, 6.714], [3.453, 0.088, 6.948], [4.932, 3.013, 7.199], [2.483, 7.149, 7.383], [4.981, 0.395, 8.242], [4.624, 2.269, 8.862], [2.608, 7.055, 9.283], [4.496, 7.019, 9.963], [1.331, 3.738, 10.489], [4.328, 3.229, 10.644], [1.609, 0.115, 10.618], [1.934, 5.595, 10.86], [2.897, 1.67, 11.113], [2.82, 7.503, 11.93], [3.175, 4.373, 12.176], [4.255, 0.647, 12.481], [1.651, 2.753, 12.55], [4.434, 6.162, 12.666], [1.779, 7.822, 13.813], [4.138, 3.511, 14.15], [2.944, 1.347, 14.813], [0.596, 5.619, 14.922], [0.505, 1.376, 14.831], [2.992, 5.684, 15.028], [1.72, 3.479, 15.958], [4.27, 7.808, 15.746], [1.739, 0.582, 17.335], [4.223, 4.888, 17.473], [4.225, 2.053, 17.39], [1.765, 6.396, 17.442], [4.321, 7.811, 18.863], [1.658, 3.46, 18.988]]}}, {"contact_face": "(112)", "contact_strains_percent": [-5.5, -5.7], "area_angstrom2": 43.0, "formula": "Ga32Ni9O55Zr21", "electron_barrier_eV": -0.03, "hole_barrier_eV": 4.66, "interface_energy_J_per_m2": -4.41, "depth_of_the_deepest_atom_whose_bonding_differs_from_the_bulks_angstrom": 5.1, "k_mesh": [6, 4, 1], "largest_force_eV_per_angstrom": 0.124, "relaxation_settled": true, "thickest_mixed_layer_angstrom": 2.6, "contact_atoms": 30, "contact_atoms_over_3.6_angstrom_from_the_semiconductors": 12, "structure_from_the_learned_potential": {"lattice_angstrom": [[4.984, 0.0, 0.0], [0.0, 8.633, 0.0], [0.319, 0.028, 33.267]], "species": ["Zr", "Ni", "Zr", "Zr", "Ni", "Zr", "Ga", "Ni", "O", "Zr", "Zr", "Zr", "O", "O", "O", "O", "O", "O", "Ga", "Ga", "Ga", "Ga", "O", "O", "O", "O", "O", "O", "Ga", "Ga", "Ga", "Ga", "O", "O", "O", "O", "O", "O", "Ga", "Ga", "Ga", "Ga", "O", "O", "O", "O", "O", "O", "Ga", "Ga", "Ga", "Ga", "O", "O", "O", "O", "O", "O", "Ga", "Ga", "Ga", "Ga", "O", "O", "O", "O", "O", "O", "Ga", "Ga", "Ga", "Ga", "O", "O", "O", "O", "O", "O", "Ga", "Ga", "Ga", "Ga", "O", "O", "O", "O", "O", "O", "Ga", "Ga", "Ga", "Zr", "O", "O", "O", "O", "O", "Zr", "Zr", "Zr", "O", "Zr", "Ni", "Ni", "Zr", "Zr", "Zr", "Ni", "Zr", "Ni", "Zr", "Zr", "Zr", "Ni", "Zr", "Ni", "Zr"], "cartesian_positions_angstrom": [[1.729, 6.558, -14.679], [0.253, 8.671, -14.082], [2.685, 0.644, -13.513], [2.8, 3.702, -13.299], [0.313, 4.489, -13.696], [4.33, 6.841, -12.586], [0.235, 2.121, -12.473], [1.838, 5.796, -12.197], [3.236, 8.506, -11.506], [0.382, 4.265, -10.526], [2.58, 1.656, -10.496], [2.42, 7.088, -10.019], [4.018, 4.571, -9.085], [1.391, 8.776, -9.52], [1.645, 3.088, -9.36], [1.383, 5.654, -9.024], [3.734, 1.402, -8.854], [4.113, 7.194, -8.977], [-0.023, 0.087, -8.22], [2.444, 4.319, -8.082], [4.9, 5.82, -7.695], [2.594, 1.447, -7.312], [0.788, 1.385, -6.917], [3.23, 5.647, -6.746], [0.773, 7.376, -6.848], [0.933, 4.355, -6.787], [3.247, 3.072, -6.729], [3.486, 8.602, -6.67], [0.034, 2.922, -5.909], [2.448, 7.175, -5.903], [4.959, -0.038, -5.298], [2.505, 4.347, -5.275], [1.718, 8.525, -4.535], [4.232, 1.576, -4.554], [1.527, 2.874, -4.537], [4.24, 4.19, -4.498], [1.717, 5.901, -4.513], [3.996, 7.173, -4.494], [2.492, 1.439, -3.657], [0.0, 5.755, -3.657], [0.0, 2.878, -3.064], [2.492, 7.194, -3.064], [0.757, 4.445, -2.24], [3.249, 2.75, -2.24], [0.979, 1.439, -2.24], [3.249, 0.128, -2.24], [0.757, 7.066, -2.24], [3.471, 5.755, -2.24], [2.492, 4.316, -1.417], [0.0, 0.0, -1.417], [2.492, 1.439, -0.823], [0.0, 5.755, -0.823], [4.228, 1.311, 0.0], [1.736, 3.006, 0.0], [4.005, 4.316, 0.0], [1.736, 5.627, 0.0], [4.228, 7.322, 0.0], [1.513, 8.633, 0.0], [0.0, 2.878, 0.823], [2.492, 7.194, 0.823], [2.492, 4.316, 1.417], [4.984, 8.633, 1.417], [3.249, 5.884, 2.24], [0.757, 4.188, 2.24], [3.471, 2.878, 2.24], [0.757, 1.567, 2.24], [3.249, 8.505, 2.24], [0.979, 7.194, 2.24], [0.0, 5.755, 3.064], [2.492, 1.439, 3.064], [0.0, 2.878, 3.657], [2.492, 7.194, 3.657], [1.738, 2.735, 4.584], [4.192, 4.415, 4.558], [1.482, 5.78, 4.486], [4.2, 7.054, 4.542], [1.772, 0.124, 4.521], [4.034, 1.437, 4.556], [2.428, 4.361, 5.254], [5.029, 8.609, 5.293], [-0.059, 5.726, 5.884], [2.555, 1.43, 5.922], [0.996, 4.353, 6.703], [0.697, 7.242, 6.755], [0.801, 1.145, 6.795], [3.213, 5.589, 6.82], [3.427, -0.006, 6.853], [3.376, 2.816, 7.031], [2.426, 7.195, 7.521], [0.253, 2.77, 7.631], [4.9, 8.57, 8.182], [2.492, 4.185, 8.351], [3.727, 7.19, 9.016], [1.326, 7.706, 9.189], [4.174, 4.368, 9.414], [4.345, 1.061, 9.632], [1.642, 4.701, 10.173], [0.035, 6.092, 10.21], [0.329, 2.778, 10.442], [2.739, 8.51, 10.532], [2.082, 1.818, 10.919], [2.172, 5.153, 12.222], [4.585, 4.122, 12.521], [1.887, 7.631, 12.779], [2.841, 2.178, 12.892], [4.487, 6.781, 13.272], [0.716, 3.714, 14.758], [3.179, 0.098, 14.62], [0.639, 0.798, 14.422], [3.25, 4.467, 14.677], [1.932, 6.544, 15.416], [3.151, 2.243, 16.145], [4.397, 8.04, 16.964], [1.992, 4.357, 17.179], [4.447, 5.1, 17.22], [1.88, 0.157, 16.968], [0.594, 2.31, 17.993]]}, "structure_relaxed_in_r2scan": {"lattice_angstrom": [[4.984, 0.0, 0.0], [0.0, 8.633, 0.0], [0.147, 0.107, 33.173]], "species": ["Zr", "Ni", "Zr", "Zr", "Ni", "Zr", "Ga", "Ni", "O", "Zr", "Zr", "Zr", "O", "O", "O", "O", "O", "O", "Ga", "Ga", "Ga", "Ga", "O", "O", "O", "O", "O", "O", "Ga", "Ga", "Ga", "Ga", "O", "O", "O", "O", "O", "O", "Ga", "Ga", "Ga", "Ga", "O", "O", "O", "O", "O", "O", "Ga", "Ga", "Ga", "Ga", "O", "O", "O", "O", "O", "O", "Ga", "Ga", "Ga", "Ga", "O", "O", "O", "O", "O", "O", "Ga", "Ga", "Ga", "Ga", "O", "O", "O", "O", "O", "O", "Ga", "Ga", "Ga", "Ga", "O", "O", "O", "O", "O", "O", "Ga", "Ga", "Ga", "Zr", "O", "O", "O", "O", "O", "Zr", "Zr", "Zr", "O", "Zr", "Ni", "Ni", "Zr", "Zr", "Zr", "Ni", "Zr", "Ni", "Zr", "Zr", "Zr", "Ni", "Zr", "Ni", "Zr"], "cartesian_positions_angstrom": [[1.782, 6.566, -14.624], [0.462, 8.692, -13.95], [2.907, 0.662, -13.509], [2.882, 3.679, -13.27], [0.386, 4.473, -13.676], [4.357, 6.771, -12.596], [0.357, 2.188, -12.42], [1.876, 5.756, -12.125], [3.268, 8.478, -11.467], [0.438, 4.252, -10.482], [2.552, 1.637, -10.525], [2.449, 7.102, -10.011], [4.096, 4.545, -8.974], [1.413, 8.78, -9.439], [1.688, 3.054, -9.281], [1.446, 5.658, -8.962], [3.746, 1.406, -8.847], [4.127, 7.173, -8.908], [-0.04, 0.093, -8.228], [2.484, 4.308, -8.075], [4.921, 5.806, -7.684], [2.569, 1.454, -7.379], [0.783, 1.364, -6.859], [3.247, 5.64, -6.684], [0.77, 7.369, -6.786], [0.961, 4.348, -6.722], [3.243, 3.044, -6.683], [3.46, 8.629, -6.642], [0.027, 2.915, -5.911], [2.46, 7.18, -5.902], [4.966, -0.035, -5.317], [2.495, 4.347, -5.284], [1.715, 8.519, -4.493], [4.241, 1.57, -4.512], [1.519, 2.877, -4.494], [4.231, 4.185, -4.465], [1.725, 5.902, -4.472], [4.0, 7.186, -4.461], [2.492, 1.439, -3.657], [0.0, 5.755, -3.657], [0.0, 2.878, -3.064], [2.492, 7.194, -3.064], [0.757, 4.445, -2.24], [3.249, 2.75, -2.24], [0.979, 1.439, -2.24], [3.249, 0.128, -2.24], [0.757, 7.066, -2.24], [3.471, 5.755, -2.24], [2.492, 4.316, -1.417], [0.0, 0.0, -1.417], [2.492, 1.439, -0.823], [0.0, 5.755, -0.823], [4.228, 1.311, 0.0], [1.736, 3.006, 0.0], [4.005, 4.316, 0.0], [1.736, 5.627, 0.0], [4.228, 7.322, 0.0], [1.513, 8.633, 0.0], [0.0, 2.878, 0.823], [2.492, 7.194, 0.823], [2.492, 4.316, 1.417], [4.984, 8.633, 1.417], [3.249, 5.884, 2.24], [0.757, 4.188, 2.24], [3.471, 2.878, 2.24], [0.757, 1.567, 2.24], [3.249, 8.505, 2.24], [0.979, 7.194, 2.24], [0.0, 5.755, 3.064], [2.492, 1.439, 3.064], [0.0, 2.878, 3.657], [2.492, 7.194, 3.657], [1.744, 2.741, 4.524], [4.211, 4.432, 4.449], [1.495, 5.78, 4.449], [4.214, 7.088, 4.46], [1.754, 0.136, 4.482], [4.005, 1.434, 4.526], [2.485, 4.352, 5.291], [5.015, 8.627, 5.281], [-0.037, 5.792, 5.862], [2.494, 1.424, 5.962], [0.979, 4.376, 6.612], [0.594, 7.373, 6.71], [0.684, 1.259, 6.753], [3.269, 5.583, 6.66], [3.244, -0.021, 6.923], [3.276, 2.938, 6.902], [2.247, 7.044, 7.71], [0.147, 2.916, 7.546], [4.759, 8.737, 8.136], [2.422, 4.401, 8.351], [3.73, 7.395, 9.158], [1.214, 8.119, 9.279], [4.186, 4.589, 9.325], [4.189, 1.339, 9.539], [1.614, 4.648, 10.233], [0.202, 6.279, 10.072], [0.212, 2.954, 10.434], [2.69, 8.725, 10.505], [1.949, 1.965, 10.926], [2.174, 5.15, 12.263], [4.566, 4.122, 12.554], [1.898, 7.664, 12.698], [2.679, 2.257, 12.898], [4.49, 6.778, 13.36], [0.621, 3.757, 14.785], [3.093, 0.162, 14.563], [0.556, 0.828, 14.373], [3.154, 4.499, 14.691], [1.89, 6.606, 15.377], [3.045, 2.285, 16.148], [4.335, 8.138, 16.946], [1.911, 4.444, 17.115], [4.373, 5.23, 17.171], [1.807, 0.22, 16.916], [0.5, 2.386, 17.933]]}}], "notes_on_the_results": {"notes": ["in cells 1 and 2 one or more of the contact's atoms have at least four O neighbours, as in their oxide, which the mixed layer's thickness can miss; the barrier is that of this reacted interface", "in cells 1 and 2 the two interfaces together hold much more O than the semiconductor's formula gives, as the search could add and remove atoms; a real contact with less O to draw on could have another barrier", "at electron barriers under 0.27 eV the Fermi level is inside r²SCAN's own conduction band, whose electrons may hold the barrier up", "in all of its cells the two crystals have mixed, so the interface isn't abrupt: the barrier there is that of the mixed layer found, and not of the contact's own crystal and face, and the interface energy includes the heat of that reaction, as far as this thin cell and short search let it go", "the search could add or remove atoms at the chemical potentials given, as if from a reservoir, and the interface energy includes what that gained; had the two crystals been their only source, with pure elements left over, the same cells would give −1.89 J/m², or less if those elements reacted in turn"]}, "run_times": ["structure search with the learned potential PET-MAD, 2 runs (117 to 124 atoms): 743 to 784 s each on 16 vCPUs (AMD EPYC).", "r²SCAN relaxation in our DFT code, 2 runs (117 to 124 atoms): 288 to 547 s each on 16 vCPUs (AMD EPYC, Intel Xeon).", "r²SCAN single point in our DFT code (124 atoms): 412 s on 16 vCPUs (AMD EPYC).", "r²SCAN single point in our DFT code (117 atoms): 118 s on 16 vCPUs (AMD EPYC)."]}